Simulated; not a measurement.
{"formula": "HfPtSi", "space_group": "Pnma", "property": "Seebeck coefficient against doping and temperature", "of": {"carriers": "electrons"}, "method": {"name": "Boltzmann equation at a constant relaxation time, on HSE06's bands with spin–orbit coupling, as our own script fitted them to its levels and r²SCAN's", "program": "The DFT code and BoltzTraP2 26.3.1", "known_error": "In our tests on five undoped semimetals at 300 K, it had the wrong sign in two, and missed the measured coefficients by 8 to 79 μV/K, while it gave another, Fe₂VAl, a false gap of about 1 eV. In later tests with the DFT code on ScAs and WSi₂, whose bands overlap by over 1 eV, it had the right signs, and missed their small coefficients by up to 7 μV/K. Our only test on a doped crystal whose bands overlap by over 0.1 eV in r²SCAN was Cu₃SbSe₄, which is really a semiconductor, and there it missed measured coefficients by up to 370 μV/K."}, "notes": ["BoltzTraP2 interpolated the bands from 672 k-points that symmetry leaves distinct, and misses further points near the edges by about 2 meV.", "Each mass is that of one parabolic band with as many electrons and the same conductivity or Seebeck coefficient. Those are of the electrons alone, and count the undoped crystal's own among them.", "The values without an axis are for grains of all orientations side by side.", "While one sign of carrier conducts, the coefficient depends on how the relaxation time changes with energy, and not on its length. The second set of values has scattering in proportion to the density of states, which in doped crystals missed measurements by more, nearly always falling short, and sometimes had the wrong sign. Among undoped semimetals it had the measured sign in CoSi, NbP, NbAs, TaAs and ScAs, but on r²SCAN's bands not in Fe₂VAl.", "Doping only moves the Fermi level in the static crystal's bands, which is crude at 10²¹ per cm³. Phonon drag and polarons are left out, and whether the crystal can be so doped or so heated isn't calculated."], "caution": "Some of these results are doubtful; see the notes after them.", "values": {"net_doping_per_cm3": [1e+18, 1e+19, 1e+20, 1e+21], "seebeck_coefficient_microvolt_per_K": {"300 K": [-11, -12, -28, -20], "600 K": [-13, -15, -35, -42], "900 K": [-19, -21, -35, -62]}, "seebeck_coefficient_with_scattering_by_density_of_states_microvolt_per_K": {"300 K": [-24, -24, -19, -1], "600 K": [-41, -40, -36, -1], "900 K": [-46, -46, -43, -4]}, "seebeck_coefficient_by_axis_microvolt_per_K": {"a": {"300 K": [28, 26, 14, -35], "600 K": [50, 49, 29, -66], "900 K": [43, 42, 24, -85]}, "b": {"300 K": [-27, -28, -31, -17], "600 K": [-38, -39, -49, -35], "900 K": [-39, -40, -49, -51]}, "c": {"300 K": [-19, -23, -60, -17], "600 K": [-28, -31, -62, -39], "900 K": [-38, -40, -56, -66]}}, "conductivity_over_relaxation_time_1e18_per_ohm_m_s": {"300 K": [17, 17, 20, 61], "600 K": [22, 22, 23, 59], "900 K": [28, 28, 29, 56]}, "conductivity_over_relaxation_time_by_axis_1e18_per_ohm_m_s": {"a": {"300 K": [14, 14, 13, 32], "600 K": [17, 16, 15, 32], "900 K": [20, 20, 19, 31]}, "b": {"300 K": [28, 28, 33, 91], "600 K": [33, 33, 37, 88], "900 K": [41, 41, 44, 82]}, "c": {"300 K": [9.9, 10, 13, 60], "600 K": [16, 16, 18, 57], "900 K": [23, 23, 25, 54]}}, "undoped_seebeck_coefficient_microvolt_per_K": {"300 K": -10, "600 K": -13, "900 K": -19}, "undoped_seebeck_coefficient_with_scattering_by_density_of_states_microvolt_per_K": {"300 K": -24, "600 K": -41, "900 K": -46}, "undoped_seebeck_coefficient_by_axis_microvolt_per_K": {"a": {"300 K": 28, "600 K": 51, "900 K": 44}, "b": {"300 K": -27, "600 K": -38, "900 K": -39}, "c": {"300 K": -18, "600 K": -27, "900 K": -38}}, "undoped_conductivity_over_relaxation_time_1e18_per_ohm_m_s": {"300 K": 17, "600 K": 22, "900 K": 28}, "undoped_conductivity_over_relaxation_time_by_axis_1e18_per_ohm_m_s": {"a": {"300 K": 14, "600 K": 17, "900 K": 20}, "b": {"300 K": 28, "600 K": 33, "900 K": 41}, "c": {"300 K": 9.9, "600 K": 16, "900 K": 23}}, "undoped_carriers_of_each_sign_per_cm3": {"300 K": 8.6e+19, "600 K": 1.4e+20, "900 K": 2.2e+20}, "fermi_level_above_the_conduction_band_bottom_eV": {"300 K": [0.12, 0.12, 0.16, 0.42], "600 K": [0.13, 0.14, 0.16, 0.41], "900 K": [0.15, 0.15, 0.18, 0.39]}, "conductivity_mass_in_electron_masses": {"300 K": [0.25, 0.25, 0.27, 0.46], "600 K": [0.29, 0.29, 0.31, 0.48], "900 K": [0.35, 0.35, 0.36, 0.52]}, "seebeck_mass_in_electron_masses": {"300 K": [0.53, 0.54, 0.61, 0.68], "600 K": [0.63, 0.63, 0.66, 0.72], "900 K": [0.69, 0.69, 0.71, 0.79]}, "highest_power_factor_over_relaxation_time_1e10_W_per_m_K2_s": {"300 K": 4.4, "600 K": 13, "900 K": 21}, "doping_at_that_power_factor_per_cm3": {"300 K": 4e+20, "600 K": 6e+20, "900 K": 1e+21}, "seebeck_coefficient_at_that_power_factor_microvolt_per_K": {"300 K": -36, "600 K": -55, "900 K": -62}, "overlap_of_these_bands_eV": 0.26}, "structure": {"cell": {"a": 6.565, "b": 3.887, "c": 7.524}, "sites": [["Hf", "4c", 0.0251, 0.25, 0.177], ["Pt", "4c", 0.145, 0.25, 0.5656], ["Si", "4c", 0.2611, 0.25, 0.8776]], "relaxed_in": "r²SCAN", "starting_structure": "a measured one from the Crystallography Open Database"}, "ground_state": {"method": "r²SCAN", "program": "dft", "energy_above_hull_meV_per_atom": 0, "magnetic_order": "none"}, "notes_on_the_results": {"notes": ["The bands are r²SCAN's, corrected by a fit to HSE06's own levels at 54 k-points. Near the edges the fit misses a point that is left out of it by about 16 meV, on average.", "The bands have an overlap of 0.26 eV, against an overlap of 0.26 eV in r²SCAN with spin–orbit coupling. A narrow gap or an overlap can change much with the method, and these results with it.", "Within 0.3 eV of their bottom, the conduction bands have minima at the zone-boundary point k = (0.5, 0, 0.5) (one valley, shared by 2 bands) and at a point near k = (0, 0, 0.35) (2 valleys, 0.16 eV higher). Here k is in the reciprocal axes of the conventional cell. Valleys with a barrier of under 15 meV between them count as one.", "If the real crystal has a gap, even HSE06 may leave it too narrow or closed, since the structure was relaxed without one, which can move the bonds that set it.", "The undoped crystal's own electrons and holes change the coefficient by 10 μV/K or more up to 10²⁰ per cm³ at 300 K, up to 10²⁰ at 600 K and up to 10²⁰ at 900 K, and the second set's often at heavier doping and lower temperature too. Those values hang on the overlap, and on giving electrons and holes the same relaxation time.", "The undoped values hang on the overlap, and the coefficient above all on the assumption that electrons and holes have the same relaxation time.", "The highest power factor is sought among the dopings of 10¹⁷ to 10²¹ per cm³ that give the coefficient the carriers' own sign, and leave the Fermi level within 0.5 eV of the overlap. At 900 K it is still rising at one of those limits. At 300, 600 and 900 K its coefficient is under 100 μV/K in size, so the carriers' own conduction of heat would leave a poor thermoelectric."]}, "run_times": {"this_property": ["r²SCAN+SOC single point with band energies, 15 runs (12 atoms, 280 k-points): from 38 s (bands at 63 k-points) to 57 s (bands at 43 k-points) on 16 vCPUs (AMD EPYC), summing to 11 min.", "Gaussian-process model of a hybrid's correction to the bands, 4 runs: 2 to 6 s each on 4 vCPUs, summing to 14 s.", "HSE06+SOC single point with band energies, 5 runs (12 atoms, 45 k-points, bands at 6 k-points, light settings): 2.0 to 2.5 min each on 32 vCPUs (AMD EPYC), summing to 11 min.", "HSE06+SOC single point with band energies, 2 runs (12 atoms, 45 k-points, bands at 6 k-points, light settings): 1.8 min each on 32 vCPUs (AMD EPYC).", "BoltzTraP2, band interpolation and Boltzmann transport (12 atoms, 10 bands, 672 irreducible k-points): 28 s on 4 vCPUs (AMD EPYC).", "BoltzTraP2, band interpolation and search for valleys (12 atoms, 10 bands, 672 irreducible k-points): 23 s on 4 vCPUs (AMD EPYC).", "Together these used 11 vCPU-hours."]}}